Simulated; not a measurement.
{"reaction": "[ScF₅(H₂O)]²⁻ + F⁻ ⇌ [ScF₆]³⁻ + H₂O", "what": "Binding of F⁻, to give Sc(III) with 6 × fluoride, at a net charge of −3", "ligand": {"name": "fluoride", "as_a_neutral_molecule": "HF", "SMILES_without_its_movable_protons,_and_with_its_donors_numbered": "[F-:1]"}, "about": "An equilibrium in water at 25 °C and infinite dilution, of the sort that decides what wet etches, cleans and polishes dissolve and keep in solution. A complex here has one central atom, and is given in its lowest form found, with whatever number of bound waters that has. Ions and ligands are crossed to fill series, so many of these species would really precipitate, polymerise or react further, or form too slowly to be seen, and none of that is considered.", "series": ["Binding of F⁻, to give M(III) with 6 × fluoride, at a net charge of −3", "Binding of L, with a charge of −1, to give Sc(III) with 6 × L, at a net charge of −3", "Binding of F⁻, to give Sc(III) with n × fluoride, at a net charge of +3 − n"], "method": {"solvent": "There are two models of the water, both inside a continuum. The fuller one gives each solute 12 explicit outer waters, beyond any that are bound to its centre. The other has no outer waters. The continuum has no hydrogen bonds, and hydrates small or highly charged ions too weakly, so without outer waters a reaction that neutralises charge is often too favourable by many powers of ten.", "structures": "The learned potential OrbMol-v2, with a cheap continuum and corrections from DFT, searched the number of bound waters, the donors, the protons' places, the shape and the conformation. The lowest forms were then relaxed in B3LYP-D4 by PySCF, in C-PCM water with SMD's radii, with def2-SVP on H to F, def2-TZVP on heavier atoms (less the main groups' f functions), and diffuse functions on N, chalcogens and halogens. They were ranked by their free energy in ωB97M-V, the main method, less 8 kJ/mol for each bound water, which is our estimate of its gain from outer waters. The lowest was given outer waters, as were any close second and any likely form with one or two more bound waters, which may last only among outer ones. The lowest of those was then taken, by that method and the potential's vibrations, or by DFT's own where those were in doubt. It's used in every method. The model with no outer waters uses the form from which that cluster was begun, which needn't be its own lowest. Except under its clusters, a species is described below as it is with no outer waters.", "outer_waters": "The learned potential searched about 250 arrangements of the outer waters on that form, and B3LYP-D4 relaxed the whole of the likeliest cluster in which the solute keeps its protons and ligands. Its vibrations are from one-sided differences of DFT's forces, less the potential's estimate of their anharmonic error. A solute X has the chemical potential of X(H₂O)₁₂, less that of (H₂O)₁₂ at a twelfth of the liquid's concentration. One minimum so stands for the liquid's many arrangements. Bound waters may come off as it relaxes, which leaves more than 12 outer ones, and those further ones are subtracted at water's own chemical potential. The solute's conformation isn't searched again among the waters, so it may keep an inner hydrogen bond that they would really open. A free ligand, or an ion with only water's ligands, usually has the mean of two or three independent searches. Any CCSD(T) value with outer waters is ωB97M-V's, plus what CCSD(T) changes in the reaction without them, in which each proton is for this counted as H₃O⁺ less H₂O. There is none if a species has another form among the waters.", "free_energies": "All methods share the terms for nuclear motion: a rigid rotor with B3LYP-D4's unscaled harmonic vibrations, from differences of its forces, with Grimme's free-rotor entropy for modes under about 100 cm⁻¹. Small imaginary wavenumbers, which waters' nearly free turns often give, count as real. The terms include the spin's multiplicity and the symmetry number, which for a complex and its clusters is that of its donors on the nearest ideal polyhedron, halved if it's chiral and its ligand isn't. A linear complex has the whole molecule's, if that is larger. Other forms, conformers and orbital degeneracy aren't counted. Solutes are at 1 mol/L, and water is the pure liquid.", "stand_ins": "So it searched again, with a closed-shell element standing in for the centre, for the forms and outer waters of [ScF₅(H₂O)]²⁻, and for the forms and outer waters of [ScF₆]³⁻. DFT relaxed both results with the real element, and the second was taken if it was clearly lower or a new form.", "energies": "Final energies are single points by PySCF, in the def2-TZVPD basis with density fitting, in SMD's continuum of water at 25 °C, with SMD18's radii for Br and I and at least 2 Å for each metal. Elements past Kr have def2's scalar-relativistic core potentials, and there is no other relativity, no spin–orbit coupling and no counterpoise correction. The second continuum is C-PCM, with 1.2 times the van der Waals radii (1.32 Å for H, and at least 2.4 Å for metals) and no surface tensions. The values in a vacuum are on the same structures. There most ions with two or more negative charges don't bind their last electrons, which only the basis holds in.", "water": "With outer waters, a water molecule's chemical potential is the step from (H₂O)₁₂ to (H₂O)₁₃, by the means of about 16 searches of each. Without them, it's that of one molecule in the continuum, at 55.34 mol/L.", "properties": "Charges, spins and Wiberg's bond orders are of ωB97M-V's orbitals in SMD, in intrinsic atomic orbitals that are built on the free atoms' Hartree–Fock orbitals. The frontier levels are that calculation's too, where the lowest empty one is often a diffuse state, and the dipole is about the centre of mass.", "tests": "Of 464 species that were searched again with twice the starts, 13 came out over 14 kJ/mol lower with outer waters, which is 2.5 powers of ten in a constant, and 13 as much higher. The largest fall was 25 kJ/mol. Of 925 searches of outer waters on ions that had several, 1 ended over 25 kJ/mol above their middle one, or the lower of two. Such a stray is left out, but wouldn't be noticed in a complex with a ligand, which nearly always has only one. In 189 reactions with no outer waters, ωB97M-V/def2-QZVPPD was 2.9 kJ/mol from the main method on average (4.2% of their free energies' mean size). In 189 reactions with no outer waters, ωB97M-V by Psi4 was 0.9 kJ/mol from the main method on average (1.3% of their free energies' mean size).", "runs": "The runs below include those on rival forms, whose warnings needn't apply to the forms that are used."}, "results": [{"model": "with 12 outer waters", "equation": "[ScF₅(H₂O)]²⁻ + F⁻ ⇌ [ScF₆]³⁻ + H₂O", "known_error": "Against 553 binding constants that were measured, or follow from measured constants, ωB97M-V's values with 12 outer waters were 2.5 powers of ten off on average (50% of their mean size), with a mean error of +1.8. The other methods' average misses were: PBE0-D3(BJ) 3.3, r²SCAN-D4 2.9, CCSD(T) 2.5 (on 131). Between like-charged cases that differ only in the ion or the ligand, the 2741 changes were off by 67% of their measured mean size, and 92% of the 1754 of a power of ten or more had the right sign. Within one oxidation state, the 2708 changes were off by 67% of their measured mean size, and 92% of the 1736 of a power of ten or more had the right sign. The check of ωB97M-V, whose marks were 2 powers of ten, 50% and 85%, was missed. For the 270 with a ligand that we class, like this one, as binding by one donor, the mean error was +0.3, with a standard deviation of 1.9. For the 7 with this ion, the mean error was +0.7, with a standard deviation of 2.4. For the 44 with this ligand, the mean error was +0.1, with a standard deviation of 1.5. Too few have this case's charges to give an error for those.", "scatter": "Independent searches of one solute's outer waters scatter by about 6 kJ/mol, which here is a standard deviation of about 1.5 in the value.", "log₁₀ K of binding": {"ωB97M-V": -2.4, "PBE0-D3(BJ)": -3.4, "r²SCAN-D4": -3.4}, "agreement": "The 3 methods agree in sign, and span 1.0, or 42% of ωB97M-V's value. They share the structures and the model of the water, whose errors aren't in that spread."}, {"model": "with no outer waters", "equation": "[ScF₅(H₂O)]²⁻ + F⁻ ⇌ [ScF₆]³⁻ + H₂O", "known_error": "Against 553 binding constants that were measured, or follow from measured constants, ωB97M-V's values with no outer waters were 9.3 powers of ten off on average (185% of their mean size), with a mean error of +9.3. The other methods' average misses were: PBE0-D3(BJ) 10.0, r²SCAN-D4 10.1, LC-ωPBE-D3(BJ) 10.4, CCSD(T) 9.1 (on 188). Between like-charged cases that differ only in the ion or the ligand, the 2741 changes were off by 121% of their measured mean size, and 93% of the 1754 of a power of ten or more had the right sign. Within one oxidation state, the 2708 changes were off by 120% of their measured mean size, and 93% of the 1736 of a power of ten or more had the right sign. The check of ωB97M-V, whose marks were 2 powers of ten, 50% and 85%, was missed. For the 270 with a ligand that we class, like this one, as binding by one donor, the mean error was +6.9, with a standard deviation of 5.1. For the 7 with this ion, the mean error was +13.3, with a standard deviation of 3.9. For the 44 with this ligand, the mean error was +14.4, with a standard deviation of 3.7. Too few have this case's charges to give an error for those.", "log₁₀ K of binding": {"ωB97M-V": 7.6, "PBE0-D3(BJ)": 7.1, "r²SCAN-D4": 7.9, "LC-ωPBE-D3(BJ)": 7.0}, "agreement": "The 4 methods agree in sign, and span 0.9, or 12% of ωB97M-V's value. They share the structures and the model of the water, whose errors aren't in that spread.", "in_another_continuum": {"ωB97M-V in C-PCM": 6.6}}], "free_energy's_parts_kJ_per_mol": {"ωB97M-V energy in a vacuum": 563.1, "ωB97M-V SMD solvation": -611.7, "B3LYP-D4 nuclear motion, with spin and symmetry": 5.3, "total with no outer waters": -43.3, "ωB97M-V change to the model with outer waters": 56.9, "total with 12 outer waters": 13.6}, "species": [{"species": "[ScF₅(H₂O)]²⁻", "spin": "singlet", "coordination_number": 6, "shape": "octahedral", "opposite_each_other": ["F and F", "F and F", "F and H₂O"], "bonds_to_the_centre": [{"donor": "F", "B3LYP-D4_lengths_Å": [1.982, 2.016, 2.017, 2.02, 2.021], "ωB97M-V_bond_orders": [0.56, 0.5, 0.49, 0.49, 0.49]}, {"donor": "H₂O", "B3LYP-D4_lengths_Å": [2.354], "ωB97M-V_bond_orders": [0.23]}], "ωB97M-V_charges_e": {"Sc": 1.4, "F, on average": -0.7, "H₂O": 0.12}, "most_positive_proton": {"on": "O", "ωB97M-V_charge_e": 0.426, "B3LYP-D4_bond_length_Å": 0.97}, "ωB97M-V_levels_eV": {"highest filled": -11.091, "lowest empty": 0.857}, "ωB97M-V_dipole_D": 8.48, "ωB97M-V_SMD_solvation_energy_kJ_per_mol": -929.3, "B3LYP-D4_zero_point_energy_kJ_per_mol": 83.4, "symmetry_number": 4, "searched": {"relaxations by the learned potential": 704, "constitutions ranked by DFT": 21, "forms that DFT began to relax": 16}, "other_forms": [{"form": "[ScF₅]²⁻", "spin": "singlet", "shape": "trigonal bipyramidal", "donors": {"F": 5}, "free_energy_above_it_with_no_outer_waters_kJ_per_mol": {"ωB97M-V": 3.6, "PBE0-D3(BJ)": -4.3, "r²SCAN-D4": 2.4, "LC-ωPBE-D3(BJ)": -3.0}}], "its_clusters_with_outer_waters": [{"hydrogen_bonds_given_to_the_outer_waters": 2, "hydrogen_bonds_taken_from_them": 9, "ωB97M-V_charge_on_them_e": -0.37, "B3LYP-D4_bonds_to_the_centre_Å": {"F": [2.004, 2.014, 2.035, 2.039, 2.04], "H₂O": [2.189]}, "ωB97M-V_chemical_potential_less_that_with_no_outer_waters_kJ_per_mol": -73.6}]}, {"species": "F⁻", "spin": "singlet", "ωB97M-V_most_negative_donor's_charge_e": -1.0, "ωB97M-V_levels_eV": {"highest filled": -10.196, "lowest empty": 3.901}, "ωB97M-V_dipole_D": 0.0, "ωB97M-V_SMD_solvation_energy_kJ_per_mol": -358.7, "B3LYP-D4_zero_point_energy_kJ_per_mol": 0.0, "symmetry_number": 1, "its_clusters_with_outer_waters": [{"hydrogen_bonds_given_to_the_outer_waters": 0, "hydrogen_bonds_taken_from_them": 5, "ωB97M-V_charge_on_them_e": -0.36, "ωB97M-V_chemical_potential_less_that_with_no_outer_waters_kJ_per_mol": -73.5}, {"hydrogen_bonds_given_to_the_outer_waters": 0, "hydrogen_bonds_taken_from_them": 4, "ωB97M-V_charge_on_them_e": -0.35, "ωB97M-V_chemical_potential_less_that_with_no_outer_waters_kJ_per_mol": -68.4}, {"hydrogen_bonds_given_to_the_outer_waters": 0, "hydrogen_bonds_taken_from_them": 4, "ωB97M-V_charge_on_them_e": -0.33, "ωB97M-V_chemical_potential_less_that_with_no_outer_waters_kJ_per_mol": -70.5}]}, {"species": "[ScF₆]³⁻", "spin": "singlet", "coordination_number": 6, "shape": "octahedral", "bonds_to_the_centre": [{"donor": "F", "B3LYP-D4_lengths_Å": [2.045, 2.046, 2.046, 2.046, 2.047, 2.047], "ωB97M-V_bond_orders": [0.47, 0.47, 0.47, 0.47, 0.47, 0.47]}], "ωB97M-V_charges_e": {"Sc": 1.38, "F, on average": -0.73}, "ωB97M-V_levels_eV": {"highest filled": -10.856, "lowest empty": 1.059}, "ωB97M-V_dipole_D": 0.01, "ωB97M-V_SMD_solvation_energy_kJ_per_mol": -1868.8, "B3LYP-D4_zero_point_energy_kJ_per_mol": 24.1, "B3LYP-D4_symmetric_stretch_of_the_bonds_to_the_centre_cm⁻¹": 449, "symmetry_number": 24, "searched": {"relaxations by the learned potential": 704, "constitutions ranked by DFT": 13, "forms that DFT began to relax": 11}, "B3LYP-D4_harmonic_wavenumbers_cm⁻¹": "120 122 128 208 210 215 223 226 228 336 338 405 406 408 449", "B3LYP-D4_atoms_Å": "Sc 0.000 0.000 0.000; F 0.423 1.968 0.366; F 1.935 -0.499 0.443; F -0.517 -0.256 1.963; F 0.516 0.257 -1.964; F -0.423 -1.967 -0.366; F -1.935 0.500 -0.444", "its_clusters_with_outer_waters": [{"hydrogen_bonds_given_to_the_outer_waters": 0, "hydrogen_bonds_taken_from_them": 11, "ωB97M-V_charge_on_them_e": -0.68, "B3LYP-D4_bonds_to_the_centre_Å": {"F": [2.01, 2.04, 2.04, 2.047, 2.055, 2.055]}, "ωB97M-V_chemical_potential_less_that_with_no_outer_waters_kJ_per_mol": -96.5}], "the_first_cluster's_B3LYP-D4_atoms_Å": "Sc 0.000 0.000 0.000; F 0.684 1.853 0.538; F 1.582 -0.910 0.843; F -0.975 -0.117 1.805; F 1.006 0.119 -1.771; F -0.826 -1.783 -0.551; F -1.603 0.952 -0.863; O 0.496 2.051 -3.620; H -0.205 2.575 -3.176; H 0.681 1.331 -2.979; O 3.532 1.070 -1.851; H 2.636 0.665 -1.901; H 3.358 1.918 -1.382; O 5.165 -2.969 -0.596; H 6.104 -2.955 -0.359; H 4.812 -2.100 -0.274; O -1.500 3.300 -2.063; H -1.595 2.443 -1.576; H -2.354 3.435 -2.501; O -3.088 1.460 2.262; H -2.307 0.864 2.193; H -3.618 1.197 1.477; O -4.128 0.442 -0.161; H -3.238 0.693 -0.503; H -4.016 -0.521 0.016; O -3.391 -2.230 0.242; H -2.498 -2.087 -0.147; H -3.191 -2.319 1.197; O -0.395 -3.861 1.160; H -0.955 -3.508 1.878; H -0.467 -3.160 0.476; O -2.138 -2.279 2.774; H -2.421 -2.152 3.691; H -1.685 -1.440 2.507; O 2.686 3.297 -0.404; H 3.251 3.520 0.350; H 1.932 2.785 -0.015; O 4.149 -0.590 0.288; H 4.063 0.017 -0.485; H 3.208 -0.743 0.551; O -1.227 3.504 1.582; H -0.529 2.931 1.199; H -1.949 2.878 1.806"}], "run_times": ["a search by a learned potential (OrbMol-v2, with a cheap continuum), with single points by B3LYP-D4 in C-PCM water in PySCF, 3 runs (3 to 10 atoms): 18 to 63 s each on 8 vCPUs (AMD EPYC, Intel Xeon).", "relaxation of the likeliest forms by B3LYP-D4 in C-PCM water, in PySCF, 5 runs (3 to 9 atoms): 17 to 114 s each on 4 vCPUs (AMD EPYC, Intel Xeon).", "a search by a learned potential (OrbMol-v2, with a cheap continuum), with single points and forces by B3LYP-D4 in C-PCM water in PySCF, 2 runs (13 to 15 atoms): 91 to 121 s each on 8 vCPUs (Intel Xeon).", "relaxation of the likeliest forms by B3LYP-D4 in C-PCM water, in PySCF, 4 runs (10 to 13 atoms): 92 to 246 s each on 8 vCPUs (AMD EPYC, Intel Xeon).", "a search by a learned potential (OrbMol-v2, with a cheap continuum and a closed-shell stand-in for the centre), with single points by B3LYP-D4 in C-PCM water in PySCF, 2 runs (9 to 10 atoms): 49 to 75 s each on 8 vCPUs (AMD EPYC).", "a search by a learned potential (OrbMol-v2, with a cheap continuum and a closed-shell stand-in for the centre), with single points and forces by B3LYP-D4 in C-PCM water in PySCF, 2 runs (13 to 15 atoms): 128 to 185 s each on 8 vCPUs (Intel Xeon).", "vibrations by B3LYP-D4 in C-PCM water, in PySCF, 4 runs (3 to 9 atoms): 5 to 178 s each on 4 vCPUs (AMD EPYC, Intel Xeon).", "def2-TZVPD single points in PySCF, in four functionals in SMD water, and in ωB97M-V also in C-PCM and a vacuum, 6 runs (1 to 9 atoms): 8 to 173 s each on 4 vCPUs (AMD EPYC).", "a search for forms with more bound waters by a learned potential (OrbMol-v2, with a cheap continuum), with single points by B3LYP-D4 in C-PCM water in PySCF, 2 runs (13 to 15 atoms): 34 to 38 s each on 8 vCPUs (Intel Xeon).", "a search of outer waters by a learned potential (OrbMol-v2, with a cheap continuum), 6 runs (37 to 48 atoms): 409 to 889 s each on 32 vCPUs (AMD EPYC, Intel Xeon).", "relaxation with outer waters by B3LYP-D4 in C-PCM water, in PySCF, 9 runs (37 to 48 atoms): 219 to 1,219 s each on 16 vCPUs (AMD EPYC, Intel Xeon).", "a search of outer waters by a learned potential (OrbMol-v2, with a cheap continuum), with a closed-shell stand-in for the centre, 3 runs (43 to 48 atoms): 683 to 1,338 s each on 32 vCPUs (AMD EPYC, Intel Xeon).", "def2-TZVPD single points in PySCF, in three functionals in SMD water, 3 runs (43 to 48 atoms): 796 to 983 s each on 16 vCPUs (AMD EPYC).", "vibrations with outer waters by B3LYP-D4 in C-PCM water, in PySCF, 6 runs (37 to 45 atoms): 590 to 1,371 s each on 32 vCPUs (AMD EPYC).", "single point by B3LYP-D4 in C-PCM water, in PySCF (1 atoms): 10 s on 4 vCPUs (AMD EPYC).", "def2-TZVPD single points in PySCF, in three functionals in SMD water, 3 runs (37 atoms): 510 to 528 s each on 8 vCPUs (AMD EPYC)."]}